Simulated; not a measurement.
{"formula": "Ca5(AsO4)3F", "space_group": "P-1", "property": "large polarons", "method": {"name": "r²SCAN, by Fröhlich's model and Feynman's solution of it, from the band masses, the Born charges and the vibrations at Γ", "program": "dft", "known_error": "In our tests on six simple semiconductors and halides, the electrons' coupling lay within 20% of the value that follows from measurements in five (listed by Devreese, arXiv:cond-mat/0004497) and was half of it in CuCl (whose measured phonon we took from memory), and holes, edges of d or f bands and compounds of Pb, Bi or Po weren't tested."}, "notes": ["Spin–orbit coupling is left out. Where an edge is made of the levels of As, other than s levels, it can change that carrier's mass severalfold, and the other values change with the mass.", "Masses are in electron masses, at the polar phonons' energy from each band edge, and α is the Fröhlich coupling. The model leaves out short-range forces, which can trap a carrier whatever its α.", "Here k is in the reciprocal vectors of the cell that is given.", "The remaining notes are on the crystal's structure and ground state.", "The gap in r²SCAN is typically 20 to 30% too narrow, by our tests."], "caution": "Some of these results are doubtful; see the notes after them.", "values": {"electron_frohlich_coupling": 2.89, "electron_polaron_binding_meV": 156, "electron_polaron_mass_m_e": 0.91, "hole_frohlich_coupling": null, "hole_polaron_binding_meV": null, "hole_polaron_mass_m_e": null, "mean_longitudinal_polar_phonon_meV": 52}, "structure": {"cell": {"a": 6.98, "b": 9.558, "c": 9.653, "alpha": 60.55, "beta": 88.09, "gamma": 89}, "sites": [["Ca", "2i", 0.0022, 0.311, 0.3455], ["Ca", "2i", 0.2328, 0.749, 0.2477], ["Ca", "2i", 0.2442, 0.0077, 0.7556], ["Ca", "2i", 0.2665, 0.228, 1.006], ["Ca", "2i", 0.4958, 0.3563, 0.3006], ["As", "2i", 0.2258, 0.6283, 0.9735], ["As", "2i", 0.2631, 0.3891, 0.6303], ["As", "2i", 0.2632, 0.9737, 0.3959], ["O", "2i", 0.0509, 0.7679, 0.8981], ["O", "2i", 0.0515, 0.903, 0.3746], ["O", "2i", 0.0981, 0.2774, 0.7727], ["O", "2i", 0.2188, 0.5186, 0.879], ["O", "2i", 0.2161, 0.5191, 0.1737], ["O", "2i", 0.2116, 0.5877, 0.5324], ["O", "2i", 0.2575, 0.1745, 0.3125], ["O", "2i", 0.2789, 0.3125, 0.5065], ["O", "2i", 0.2956, 0.8757, 0.595], ["O", "2i", 0.4271, 0.9248, 0.2954], ["O", "2i", 0.4364, 0.7278, 0.9141], ["O", "2i", 0.4625, 0.3695, 0.7343], ["F", "2i", 0.2556, 0.9821, 0.0063]], "relaxed_in": "r²SCAN", "starting_structure": "a measured one from the Crystallography Open Database"}, "ground_state": {"method": "r²SCAN", "program": "dft", "energy_above_hull_meV_per_atom": 0, "magnetic_order": "none"}, "notes_on_the_results": {"notes": ["ε∞ is 2.97 and ε₀ is 10.7, and 1/ε∞ − 1/ε₀, as a mean over directions, is 0.243. The longitudinal polar modes that screen most lie between 26 and 110 meV. One mean stands for them only roughly.", "Electrons, at Γ: the conductivity mass is 0.50, and α uses ⟨√m⟩² = 0.50. Summed over the polar modes, α is 2.89, and with a mean phonon of 52 meV the length √(ħ/2mω) is 12.1 Å. The polaron is bound by 156 meV, and its mass is 0.91.", "Holes, at the zone-boundary point k = (0.5, 0.5, 0.5): the conductivity mass is 9.1, and α uses ⟨√m⟩² = 12. Summed over the polar modes, α is 14.12, and with a mean phonon of 52 meV the length √(ħ/2mω) is 2.5 Å. The polaron is bound by 1240 meV, and its mass is 10000. With the band's anisotropy, the coupling is taken to add to the polaron's mass as α = 16.24 would in a round band. By direction and band, the masses run from about 5.2 to 25 or more, so one mass stands for them only roughly. The polaron's binding and mass are unsure, since so strongly coupled a carrier may well trap itself and hop, which a large polaron's model doesn't describe. None of these numbers for the holes counts as a value, since in r²SCAN another valley at a point near k = (0, 0, 0.12), or a flat stretch of the band, lies within 0.05 eV of their edge, and the model leaves that out."]}, "run_times": {"this_property": ["r²SCAN DFPT Γ-point phonons, permittivity and Born charges with their ground state (42 atoms, 24 k-points, further k-points of its own for the field's response): 4.4 min on 16 vCPUs (AMD EPYC).", "r²SCAN single point with band energies, 4 runs (42 atoms, 24 k-points): from 18 s (bands at 15 k-points) to 95 s (bands at 189 k-points) on 16 vCPUs, summing to 3.6 min.", "Together these used 2.1 vCPU-hours."]}}